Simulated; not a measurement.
{"formula": "Ti2SnC", "space_group": "P6_3/mmc", "property": "the elastic constants, and the bulk, shear and Young's moduli", "method": {"name": "small strains, starting from the crystal as relaxed in BLYP", "program": "our DFT code", "run_in": "BLYP", "as_run": ["Our DFT code strained the relaxed crystal, in BLYP."], "in_general": "The cell is strained slightly along each independent direction, its atoms are relaxed, and the elastic constants are read from the stresses, in the ground state's own method and magnetic order. The moduli are Hill's means for a dense polycrystal at 0 K. They say how a perfect crystal gives at first, and nothing of when it yields or breaks. Our DFT code, VASP or ABINIT gives the forces and stresses, and our own scripts fit the constants to them. Outside our DFT code they also relax the atoms, and they correct VASP's stress for its cutoff."}, "notes": ["Our DFT code strained the relaxed crystal, in BLYP."], "structure": {"cell": {"a": 3.227, "c": 13.947}, "sites": [["Ti", "4f", "1/3", "2/3", 0.5794], ["Sn", "2c", "1/3", "2/3", 0.25], ["C", "2a", 0, 0, 0]], "relaxed_in": "BLYP", "starting_structure": "a calculated one from the Materials Project"}, "values": {"bulk_modulus_in_GPa": 118, "shear_modulus_in_GPa": 77, "Young's_modulus_in_GPa": 189}, "notes_on_the_results": {"notes": ["Elastic constants in GPa (atoms relaxed under strains of about 2%, x along a and y in the plane of a and b): C₁₁ = 229, C₁₂ = 77.6, C₁₃ = 56.0, C₃₃ = 223, C₄₄ = 72.5.", "A polycrystal, by Hill's mean: bulk modulus 118 GPa, shear modulus 76.6 GPa, Young's modulus 189 GPa, Poisson's ratio 0.23."]}, "run_times": {"this_calculation": ["Our DFT code, BLYP relaxation in a fixed cell for the elastic constants, 4 runs (8 atoms, 2,205 k-points): from 7 s (3 steps) to 1.8 min (5 steps) on 16 vCPUs, summing to 2.8 min."]}}